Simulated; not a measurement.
{"formula": "PtAg4Au3", "space_group": "C2/m", "property": "optical response and colour of a metal", "method": {"name": "r²SCAN", "program": "dft", "known_error": "In our tests on 21 metals, its reflectance near 633 nm missed the measured one by 4 percentage points in the median, but by 19 to 28 in copper, TiN and AuAl₂, and in an earlier test by 38 in VN."}, "notes": ["The spectrum is that of independent particles, without local fields or spin–orbit coupling. The free electrons' damping isn't calculated, but taken as 0.1 eV. The transitions between bands are smeared by 0.1 eV, and their lifetimes, which would smooth peaks and dips, are left out.", "A reflectance is a flat surface's at normal incidence, and the colour is that of its mirror reflection in daylight. They and ε are means over polarisations. The film is free-standing and has that mean ε, and the sunlight is AM1.5G. The sphere is far smaller than the wavelength, and a value for a range is a mean over photon energy.", "r²SCAN puts the filled d bands of Ag and Au too high, so any transitions from them begin too low, in a true metal by some tenths of an eV.", "The lowest plasmon is taken as the first energy at which ε₁ rises through zero with an ε₂ under 2, or under 5 if that zero is sharp."], "values": {"unscreened_plasma_energy_of_free_electrons_eV": 7.21, "least_unscreened_plasma_energy_over_polarisations_eV": 6.74, "polarisation_of_plasmon_and_onset": "in the direction in which the crystal conducts best", "lowest_plasmon_eV": null, "interband_onset_eV": null, "reflectance_percent": {"450 nm": 52, "550 nm": 61, "633 nm": 69, "650 nm": 71}, "permittivity_at_633_nm": {"ε1": -10, "ε2": 9.7}, "interband_ε2": {"0.5 eV": 45, "0.75 eV": 29, "1 eV": 14, "1.25 eV": 12, "1.5 eV": 10, "2 eV": 8.9, "3 eV": 7.2, "5 eV": 4.7}, "plasmonic_quality_−ε1/ε2_at_633_nm": 1.1, "colour_CIELAB": {"L*": 83, "a*": 2, "b*": 9, "C*": 9}, "sunlight_absorbed_by_an_opaque_piece_percent": 26, "daylight_through_a_10_nm_film_percent": 39, "width_of_hyperbolic_range_eV": 0.0, "absorption_of_a_small_sphere_in_water_um2_per_um3": {"400 to 700 nm": 28, "700 to 1350 nm": 3.4}, "mean_interband_ε2_from_800_to_2500_nm": 20}, "structure": {"cell": {"a": 19.624, "b": 2.908, "c": 4.932, "beta": 104.5}, "sites": [["Pt", "2a", 0, 0, 0], ["Ag", "4i", 0.1243, 0, 0.4623], ["Ag", "4i", 0.3771, 0, 0.0349], ["Au", "2d", 0, 0.5, 0.5], ["Au", "4i", 0.2502, 0, 0.2491]], "relaxed_in": "r²SCAN", "starting_structure": "a calculated one from the Alexandria database"}, "ground_state": {"method": "r²SCAN", "program": "dft", "energy_above_hull_meV_per_atom": 29, "magnetic_order": "none"}, "notes_on_the_results": {"notes": ["The free electrons' plasma energy is 7.21 eV (7.7 at 6° from c, 7.2 along b and 6.7 nearly perpendicular to the bc plane). The plasmon is given for light polarised in the direction in which the crystal conducts best. That polarisation's ε₁ first rises through zero at 6.19 eV, but with an ε₂ of 3.8 that is too damped to count as a plasmon. With such a loss a zero counts only if its width is under a fifth of its energy, and this one's width is more than that energy. That polarisation has no plasmon up to 24 eV.", "For light polarised in the direction in which the crystal conducts best, the ε₂ of the transitions between bands is already over 1 at 0.3 eV, the lowest energy that is looked at, so no onset is given.", "The absorption of a small sphere of it in water has no strong, clear peak between 0.5 and 5 eV, but rises to 83 μm² per μm³ by 5 eV. The sphere's plasmon needs ε₁ near −3.5 and a small ε₂.", "From 6.14 eV to 6.35 eV, ε₁ is negative for one polarisation and positive for another. But to count as hyperbolic it has to be larger in size than ε₂ in both, and no such range is 0.05 eV wide. Within that stretch it comes nearest at 6.25 eV, where ε is −0.08 + 3.7i along b and 0.08 + 3.2i at 39° from a."]}, "run_times": {"this_property": ["r²SCAN single point with independent-particle optics (8 atoms, 405 k-points, 125 bands, k·p interpolation between the k-points): 3.1 min on 4 vCPUs (AMD EPYC)."]}}